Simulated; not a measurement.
{"formula": "Ca5VO6", "space_group": "C2/m", "property": "effective masses", "method": {"name": "r²SCAN+U without spin–orbit coupling or phonons, as the bare bands' conductivity masses, averaged over each edge's carriers at 300 K", "program": "The DFT code and BoltzTraP2 26.3.1"}, "notes": ["A carrier's mass is the harmonic mean over directions.", "The distance to the next band is the least at one k-point, among the states within 0.1 eV of the edge.", "The moments are held in their order, which a real crystal may have lost at 300 K. Another order, even of nearly the same energy, can halve or double a heavy mass.", "These masses can depend strongly on the U, and with the same U two codes differed by a quarter in one of our tests. Real carriers in such a crystal may hop as small polarons, which are left out.", "The remaining notes are on the crystal's structure and ground state.", "In our tests on oxides, the gap in r²SCAN with a U missed measured ones by 0.5 eV on average, and was about as often too wide as too narrow.", "r²SCAN+U can choose the wrong magnetic order, or give one to a crystal that really has none."], "caution": "Some of these results are doubtful; see the notes after them.", "structure": {"cell": {"a": 5.771, "b": 9.993, "c": 5.762, "beta": 109.48}, "sites": [["Ca", "2a", 0, 0, 0], ["Ca", "4g", 0, 0.3354, 0], ["Ca", "4h", 0, 0.167, 0.5], ["V", "2d", 0, 0.5, 0.5], ["O", "4i", 0.259, 0, 0.7425], ["O", "8j", 0.2426, 0.339, 0.7447]], "relaxed_in": "r²SCAN+U (U = 1 eV on V)", "starting_structure": "a calculated one from the Alexandria database"}, "values": {"electron_mass_mₑ": 0.85, "electron_masses_by_direction_mₑ": {"at 20° from a": 0.73, "at 20° from the normal to the ab plane": 0.89, "along b": 0.94}, "electron_density_of_states_mass_mₑ": 1.7, "effective_density_of_conduction_states_at_300_K_per_cm3": 5.6e+19, "distance_to_the_next_conduction_band_of_its_spin_eV": 0.37, "hole_mass_mₑ": 13, "hole_masses_by_direction_mₑ": {"at 9° from the normal to the bc plane": 8.0, "at 9° from c": 17, "along b": 19}, "hole_density_of_states_mass_mₑ": 12, "effective_density_of_valence_states_at_300_K_per_cm3": 1e+21, "distance_to_the_next_valence_band_of_its_spin_eV": 0.0}, "ground_state": {"method": "r²SCAN+U", "program": "dft", "energy_above_hull_meV_per_atom": 28, "magnetic_order": "antiferromagnetic"}, "notes_on_the_results": {"notes": ["The magnetic cell is twice as large as the crystal's primitive cell. That folds the bands, so the next band can be the same one, brought from another wavevector.", "The remaining notes are on the crystal's structure and ground state.", "The lowest calculated mixture of competing phases rests on the fitted energy of V, with which that metal's compounds are usually off by 0.1 eV for each of its atoms, and seldom by over 0.3. Alloys and other metal-rich compounds of V are left out in r²SCAN+U, and one of them might lower the mixture."], "on_the_method": {"known_error": "We have no test on magnets or on bands as narrow as its holes', whose masses depend strongly on the functional and the U, and whose real carriers often hop as small polarons."}}, "run_times": {"this_property": ["r²SCAN+U single point with band energies, 5 runs (24 atoms, 147 k-points, spin-polarised): from 34 s (bands at 60 k-points) to 1.9 min (bands at 320 k-points) on 16 vCPUs (AMD EPYC), summing to 7.2 min.", "BoltzTraP2, band interpolation and Boltzmann transport (24 atoms, 10 bands, 570 irreducible k-points): 9 s on 4 vCPUs (AMD EPYC).", "Together these used 1.9 vCPU-hours."]}}